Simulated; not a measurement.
{"formula": "Ca2Pt2Ge", "space_group": "Fdd2", "property": "electric field gradients and quadrupole couplings", "method": {"name": "r²SCAN", "program": "dft", "known_error": "These runs use's own PAW data, which differ from the ground state's."}, "notes": ["The gradients are for atoms at rest. Vzz is the tensor's principal value of largest size. A coupling is the size of eQVzz/h, for the isotope's tabulated quadrupole moment Q (Stone, IAEA, INDC(NDS)-0833, 2021).", "Spin–orbit coupling is left out, which can move the gradients at and beside Pt. In our tests it moved some heavy elements' by next to nothing, and Bi's in Bi₂Se₃ by over half.", "We haven't compared a gradient at Pt with measurement, so the known error doesn't cover it."], "caution": "Some of these results are doubtful; see the notes after them.", "values": {"sites": {"Ca": {"Vzz_1e21_V_per_m2": 3.08, "asymmetry": 0.97, "isotope": "43Ca", "quadrupole_coupling_size_MHz": 3.04, "highest_NQR_line_MHz": 0.586}, "Pt": {"Vzz_1e21_V_per_m2": 32.0, "asymmetry": 0.81, "Vzz_axis": "at 77° to its shortest bond (to Ge)"}, "Ge": {"Vzz_1e21_V_per_m2": -4.25, "asymmetry": 0.47, "isotope": "73Ge", "quadrupole_coupling_size_MHz": 20.1, "highest_NQR_line_MHz": 3.29}}}, "structure": {"cell": {"a": 9.804, "b": 15.662, "c": 5.562}, "sites": [["Ca", "16b", 0.0836, 0.2041, 0], ["Pt", "16b", 0.0896, 0.1265, 0.5016], ["Ge", "8a", 0, 0, 0.275]], "relaxed_in": "r²SCAN", "starting_structure": "a guess, made by putting other elements into another crystal's structure, and relaxing or resizing it with learned potentials"}, "ground_state": {"method": "r²SCAN", "program": "dft", "energy_above_hull_meV_per_atom": 10, "magnetic_order": "none"}, "notes_on_the_results": {"notes": ["By Löwdin's projections in the DFT code, Pt's d orbitals hold 9.10 electrons, and dxy + dx²−y² − (dxz + dyz)/2 − dz² is −0.15, with z along the axis of Vzz. These counts move charge from anions to cations, so they compare only between sites with like neighbours, and to about 0.03 electron. A positive imbalance makes Vzz more positive, but uneven p orbitals, which aren't counted, often outweigh it.", "The gradient at Pt is what is left of large parts that cancel.", "At Ca and Ge, a coarser mesh of k-points may change the gradient by up to a quarter, or by 0.04 × 10²¹ V/m² where it is small.", "Where the asymmetry is near 1, Vzz's sign and axis say little.", "The remaining notes are on the crystal's structure and ground state.", "The crystal lies 10 meV per atom above another structure of this formula, one from the Materials Project in space group C2/c."]}, "run_times": {"this_property": ["r²SCAN single point with electric field gradients (10 atoms, 2,025 k-points): 4.1 min on 4 vCPUs (Intel Xeon).", "r²SCAN single point with electric field gradients on a coarser k-mesh as a check (10 atoms, 960 k-points): 2.9 min on 4 vCPUs (Intel Xeon).", "r²SCAN single point (10 atoms, 480 k-points): 48 s on 4 vCPUs (Intel Xeon).", "Together these used 31 vCPU-minutes."]}}